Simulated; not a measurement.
{"formula": "CoCl2", "space_group": "R-3m", "property": "the electronic and static permittivities, Born charges and optical vibrations at Γ", "method": {"name": "the dielectric response, starting from the crystal as relaxed in r²SCAN+D4", "program": "our DFT code", "run_in": "PBEsol+U", "as_run": ["Perturbation theory here doesn't take r²SCAN+D4 with spin, so the crystal was relaxed again in PBEsol+U, with a U of 3.32 eV on Co. Its cell is then 6.2% larger, and its gap on the k-mesh is 2.32 eV."], "in_general": "Perturbation theory gives the electronic permittivity and Born charges, without dispersion corrections. Where it can't take the ground state's functional, the crystal is relaxed in another. Harmonic vibrations give the ions' part. Against measurements, r²SCAN's electronic permittivity was typically 5% off (HSE06's 2%), at worst 31% high or 66% low, and the top frequency 3%. Across 120 crystals, r²SCAN's static permittivity was typically 4% off below 20, and 21% above. Our DFT code gives the electrons' response and force constants. A repeat uses VASP. Our own scripts take slopes where VASP gives only forces or Berry phases, impose symmetry and sum rules, find the modes, and apply Gonze and Lee's formulas.", "caveats": ["In our tests on other crystals, without a U, PBEsol's electronic permittivity was typically 10% above measurement, and more at narrow gaps."]}, "notes": ["Our DFT code calculated the response to a field and the vibrations at Γ by perturbation theory in PBEsol+U, for the relaxed crystal, in its magnetic order."], "caution": "Some of these results are doubtful; see the notes after them.", "structure": {"cell": {"a": 3.534, "c": 17.321}, "sites": [["Co", "3a", 0, 0, 0], ["Cl", "6c", 0, 0, 0.257]], "relaxed_in": "r²SCAN+D4", "starting_structure": "a measured one from the Crystallography Open Database"}, "values": {"electronic_permittivity": "3.62 (relaxed again to a c axis 7% longer than its ground state's)", "static_permittivity": "5.4 (relaxed again to a c axis 7% longer than its ground state's)", "refractive_index": "1.902 (relaxed again to a c axis 7% longer than its ground state's)", "birefringence": "0.329 (relaxed again to a c axis 7% longer than its ground state's)", "lowest_optical_vibration_at_Γ_in_cm⁻¹": "163 (relaxed again to a c axis 7% longer than its ground state's)", "highest_vibration_at_Γ_without_the_longitudinal_shift_in_cm⁻¹": "249 (relaxed again to a c axis 7% longer than its ground state's)", "highest_vibration_at_Γ_with_the_longitudinal_shift_in_cm⁻¹": 283}, "notes_on_the_results": {"notes": ["Perturbation theory here doesn't take r²SCAN+D4 with spin, so the crystal was relaxed again in PBEsol+U, with a U of 3.32 eV on Co. Its cell is then 6.2% larger, and its gap on the k-mesh is 2.32 eV. In our tests on other crystals, without a U, PBEsol's electronic permittivity was typically 10% above measurement, and more at narrow gaps.", "Electronic permittivity ε∞, with the ions held: 4.02 in the plane of a and b and 2.81 along c, with a mean of 3.62. Well below the gap and above the vibrations, the mean gives a refractive index of 1.902, and the birefringence is 0.329, with the lower index for a field along c.", "Born charges in e, as means over directions: Co +1.88 (principal values +1.04, +2.29 and +2.29), Cl −0.94 (principal values −1.15, −1.15 and −0.52).", "Static permittivity, with the ions free and the cell held: 6.46 in the plane of a and b and 3.21 along c, with a mean of 5.38. Of the 1.76 that the ions add to the mean, 1.63 comes from the vibration at 223 cm⁻¹ (kinetic energy 55% Co and 45% Cl). The polar vibrations' mean frequency, weighted by what each adds and taken over inverse squares, is 225 cm⁻¹.", "Optical vibrations at Γ, without the longitudinal shift, in cm⁻¹: 163 (×2), 223* (×2), 242, 249*. Those marked * are infrared-active. The lowest one's kinetic energy is 100% Cl, and the highest one's 55% Co and 45% Cl. With the field that a long polar wave brings, the highest frequency in any direction is 283 cm⁻¹.", "In PBEsol+U the crystal relaxed again to a c axis 7% longer than its ground state's. So a difference from a value for the ground state's structure may be partly the structure's."], "on_the_method": {"caveats": ["In PBEsol+U the crystal relaxed again to a c axis 7% longer than its ground state's. So a difference from a value for the ground state's structure may be partly the structure's."]}}, "run_times": {"this_calculation": ["Our DFT code, PBEsol+U single point, 4 runs (6 atoms, spin-polarised): from 3 s (49 k-points, light settings) to 5 s (100 k-points) on 4 vCPUs (Intel Xeon), summing to 15 s.", "Our DFT code, PBEsol+U search for the lowest filling of the orbitals, 2 runs (6 atoms, 16 k-points, spin-polarised, light settings): 1 to 3 s each on 4 vCPUs (Intel Xeon).", "Our DFT code, PBEsol+U relaxation, 3 runs (6 atoms, spin-polarised): from 15 s (100 k-points, 2 steps) to 43 s (100 k-points, 11 steps) on 4 vCPUs (Intel Xeon), summing to 82 s.", "Our DFT code, PBEsol+U single point with band energies, 2 runs (6 atoms, 289 k-points, spin-polarised): 11 s (bands at 21 k-points) and 15 s (bands at 60 k-points) on 4 vCPUs (Intel Xeon).", "Our DFT code, PBEsol+U DFPT Γ-point phonons, permittivity and Born charges with their ground state (6 atoms, 128 k-points, 128-point k-mesh for the field's response in a reduced basis, spin-polarised): 2.3 min on 16 vCPUs (Intel Xeon).", "Together these used 46 vCPU-minutes."]}}